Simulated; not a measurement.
{"material": "amorphous Si₆₂Ta₂₀Mg₁₈ oxynitride with 36% N", "family": "silicate, aluminate and oxynitride glasses", "design": {"Al": 0, "Mg": 18, "Sr": 0, "La": 0, "Y": 0, "Sc": 0, "Ta": 20, "Ti": 0, "nitrogen": 36}, "nominal_atomic_percent": {"Si": 23.6, "Ta": 7.61, "Mg": 6.85, "O": 39.64, "N": 22.3}, "method": "A learned potential (a NEP fitted to r²SCAN) cooled 16 melts of about 400 atoms from 3980 K at 7 K/ps in LAMMPS. Anions were kept from pairing in the melts, and any percentage of N in the name is of the anions. The densities and neighbours are the potential's, at 300 K, over the 16 that stayed amorphous. The mean coordination counts the anions around a cation, which lie within 2.7 Å of Mg, 2.1 Å of Si and 2.6 Å of Ta, or 0.1 Å more for nitrogen. The neighbours are counted in the same way. The rest are means over small cells, which the potential quenched faster. r²SCAN in the DFT code relaxed the atoms without spin, in a cell whose volume the potential had set, and HSE06 was run on the result. A gap lies between a cell's highest filled and lowest empty levels at Γ, so tail and defect states count. The formation energy is from the elements' crystals and O₂ and N₂ molecules, with no correction. The quench is many orders of magnitude faster than any real melt's, and the glass has no hydrogen or pores, so a deposited film may be denser or lighter. This composition may crystallise, unmix or lose nitrogen when it is really melted.", "check_against_measurements": {"summary": "This method's density was compared with 56 measurements on bulk silicate, aluminate and oxynitride glasses, of which 23 were new after the potential's last refit. It was 4% low on average and 11% low at worst, in the only glass with Ta, and a change between two glasses was off by 3.7% (root mean square). Only one glass had Ti, and every one with nitrogen also had Mg, Sr, Sc, Y or La. The number density is the same quantity over the known mean mass, so it has the same errors. No deposited film was compared, and nor was any gap, formation energy or coordination number.", "properties": {"density": {"bar": "met", "least_change_taken_as_resolved": "8%"}, "number density": {"bar": "met", "least_change_taken_as_resolved": "8%"}}}, "density_g_per_cm3": {"mean": 3.976, "standard_error": 0.021}, "atoms_per_nm3": {"mean": 75.906, "standard_error": 0.376}, "mean_coordination": {"mean": 4.359, "standard_error": 0.009}, "formation_energy_ev_per_atom": {"mean": -2.161, "standard_error": 0.004}, "r2scan_gap_ev": {"mean": 2.54, "standard_error": 0.157}, "hse06_gap_ev": {"mean": 3.444, "standard_error": 0.158}, "each_glass_density_g_per_cm3": [4.123, 3.847, 4.025, 4.001, 4.026, 3.973, 3.948, 4.014, 4.112, 4.02, 3.901, 3.92, 3.815, 4.018, 3.925, 3.952], "neighbours": {"Mg": {"O": {"number": 3.304, "distance_angstrom": 2.119}, "N": {"number": 1.395, "distance_angstrom": 2.188}}, "Si": {"O": {"number": 2.305, "distance_angstrom": 1.644}, "N": {"number": 1.698, "distance_angstrom": 1.725}}, "Ta": {"O": {"number": 2.627, "distance_angstrom": 2.006}, "N": {"number": 2.527, "distance_angstrom": 2.03}}}, "small_cells": {"asked": 6, "relaxed": 6, "with_hse06": 6, "whose_relaxation_ended_early": 0, "with_crystalline_order": 0}, "run_times": ["a learned potential's quench at 7 K/ps in LAMMPS, 4 melts to a run, 4 runs (397 to 401 atoms): 3,838 to 3,913 s each on 4 vCPUs (AMD EPYC).", "a learned potential's quench of 6 small cells in LAMMPS (81 atoms): 254 s on 4 vCPUs (AMD EPYC).", "r²SCAN relaxation, 6 runs (79 to 81 atoms): 20 to 125 s each on 16 vCPUs (AMD EPYC, Intel Xeon).", "r²SCAN single point, 6 runs (79 to 81 atoms): 9 to 13 s each on 16 vCPUs (AMD EPYC, Intel Xeon).", "HSE06 single point, 6 runs (79 to 81 atoms): 28 to 44 s each on 16 vCPUs (Intel Xeon)."]}